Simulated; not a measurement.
{"formula": "PaRuPH", "space_group": "P4/nmm", "property": "plasma frequency and Fermi velocity", "method": {"name": "r²SCAN", "program": "The DFT code and BoltzTraP2 26.3.1", "known_error": "In our tests on 28 metals, its plasma frequencies missed the measured ones by 13% in the median and were mostly too high, most of all in the magnets Fe and FeSn, at 1.7 and 2.6 times the measured."}, "notes": ["BoltzTraP2 interpolated the bands from 180 irreducible k-points. The sums over the Fermi surface are at 300 K, without spin–orbit coupling. The plasma frequency is Drude's, unscreened. All electrons are taken to have one mean free path λ, which isn't calculated. Correlations that make electrons heavier are left out.", "In reality an actinide's 5f bands are much changed by spin–orbit coupling and by correlation, which are left out, so these figures are only a rough guide wherever those bands reach the Fermi level.", "The remaining notes are on the crystal's structure and ground state.", "Few compounds of Pa have been made, so a missing competing phase is likelier than usual.", "DFT can miss strong correlation in the 5f bands of protactinium, so the real states at the Fermi level may be quite different."], "values": {"plasma_frequency_eV": 3.24, "rms_fermi_velocity_1e5_m_per_s": 3.16, "resistivity_times_mean_free_path_1e-16_ohm_m2": 15.5, "lowest_plasma_frequency_eV": 2.79, "highest_plasma_frequency_eV": 3.45, "resistivity_times_mean_free_path_along_best_axis_1e-16_ohm_m2": 13.7, "resistivity_times_mean_free_path_along_worst_axis_1e-16_ohm_m2": 20.8}, "structure": {"origin_choice": 2, "cell": {"a": 4.017, "c": 6.808}, "sites": [["Pa", "2c", 0.25, 0.25, 0.3313], ["Ru", "2a", 0.75, 0.25, 0], ["P", "2c", 0.25, 0.25, 0.8024], ["H", "2b", 0.75, 0.25, 0.5]], "relaxed_in": "r²SCAN", "starting_structure": "a calculated one from the Alexandria database"}, "ground_state": {"method": "r²SCAN", "program": "dft", "energy_above_hull_meV_per_atom": 0, "magnetic_order": "none"}, "notes_on_the_results": {"notes": ["The plasma frequency is 3.45 eV in the ab plane and 2.79 along c, with a root mean square of 3.24. On their own k-mesh, these sums have 0.55 states per eV and atom at the Fermi level.", "The resistivity times λ is 13.7 × 10⁻¹⁶ Ω m² in the ab plane and 20.8 along c, with a harmonic mean of 15.5."]}, "run_times": {"this_property": ["r²SCAN single point with band energies, 2 runs (8 atoms, 384 k-points): 17 s (bands at 75 k-points) and 20 s (bands at 180 k-points) on 4 vCPUs (Intel Xeon).", "r²SCAN single point with band energies (8 atoms, 384 k-points, bands at 320 k-points): 9 s on 16 vCPUs (Intel Xeon).", "BoltzTraP2, band interpolation and Boltzmann transport, 2 runs (8 atoms, 7 bands): 3 s (75 irreducible k-points) and 4 s (180 irreducible k-points) on 4 vCPUs (AMD EPYC).", "Together these used 5.3 vCPU-minutes."]}}